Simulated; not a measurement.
{"formula": "Rb6Au2OF", "space_group": "R-3m", "property": "optical response and colour of a metal", "method": {"name": "r²SCAN+rVV10", "program": "dft", "known_error": "In our tests on 21 metals, its reflectance near 633 nm missed the measured one by 4 percentage points in the median, but by 19 to 28 in copper, TiN and AuAl₂, and in an earlier test by 38 in VN."}, "notes": ["The spectrum is that of independent particles, without local fields or spin–orbit coupling. The free electrons' damping isn't calculated, but taken as 0.1 eV. The transitions between bands are smeared by 0.1 eV, and their lifetimes, which would smooth peaks and dips, are left out.", "A reflectance is a flat surface's at normal incidence, and the colour is that of its mirror reflection in daylight. They and ε are means over polarisations. The film is free-standing and has that mean ε, and the sunlight is AM1.5G. The sphere is far smaller than the wavelength, and a value for a range is a mean over photon energy.", "r²SCAN+rVV10 puts the filled d bands of Au too high, so any transitions from them begin too low, in a true metal by some tenths of an eV.", "The lowest plasmon is taken as the first energy at which ε₁ rises through zero with an ε₂ under 2, or under 5 if that zero is sharp. The strongest peak of energy loss can lie far higher."], "values": {"unscreened_plasma_energy_of_free_electrons_eV": 1.59, "least_unscreened_plasma_energy_over_polarisations_eV": 1.01, "polarisation_of_plasmon_and_onset": "across c", "lowest_plasmon_eV": 1.41, "interband_onset_eV": null, "width_of_clear_window_above_plasmon_eV": 0.46, "reflectance_percent": {"450 nm": 9, "550 nm": 6, "633 nm": 6, "650 nm": 6}, "permittivity_at_633_nm": {"ε1": 2.1, "ε2": 1.1}, "interband_ε2": {"0.5 eV": 19, "0.75 eV": 5.3, "1 eV": 2.4, "1.25 eV": 1.2, "1.5 eV": 0.74, "2 eV": 1.1, "3 eV": 0.7, "5 eV": 4.1}, "colour_CIELAB": {"L*": 30, "a*": 3, "b*": -9, "C*": 9}, "sunlight_absorbed_by_an_opaque_piece_percent": 77, "daylight_through_a_10_nm_film_percent": 90, "width_of_hyperbolic_range_eV": 0.0, "absorption_of_a_small_sphere_in_water_um2_per_um3": {"400 to 700 nm": 5.3, "700 to 1350 nm": 20}, "mean_interband_ε2_from_800_to_2500_nm": 4.3}, "structure": {"cell": {"a": 7.596, "c": 38.626}, "sites": [["Rb", "18h", 0.1617, 0.8383, 0.459], ["Rb", "18h", 0.1638, 0.8362, 0.0403], ["Au", "6c", 0, 0, 0.1252], ["Au", "6c", 0, 0, 0.2931], ["O", "3a", 0, 0, 0], ["O", "3b", 0, 0, 0.5], ["F", "6c", 0, 0, 0.4143]], "relaxed_in": "r²SCAN+rVV10", "starting_structure": "a calculated one from the Alexandria database"}, "ground_state": {"method": "r²SCAN+rVV10", "program": "dft", "energy_above_hull_meV_per_atom": 18, "magnetic_order": "none"}, "notes_on_the_results": {"notes": ["The free electrons' plasma energy is 1.59 eV (1.8 across c and 1.0 along c). The plasmon is given for light polarised across c, where the crystal conducts best. With the transitions between bands, the lowest plasmon lies at 1.41 eV, where that polarisation's ε₁ rises through zero and ε₂, with the free electrons' part, is 0.94. By axis, the lowest plasmons are: 1.41 eV across c and 1.36 eV along c.", "Up to 8 eV, the mean ε₂ of the transitions between bands has local peaks of 1.1 at 2.0 eV and 5.2 at 4.0 eV. For light polarised across c, the ε₂ of the transitions between bands is already over 1 at 0.3 eV, the lowest energy that is looked at, so no onset is given. But it falls under 1 higher up. Counting only energies below 5 eV, it stays there longest from 2.04 eV, and that stretch ends at 3.52 eV. It stays under 1 from the plasmon up to 1.86 eV, which is a clear window of 0.46 eV.", "Between 0.5 and 5 eV, a small sphere of it in water absorbs with its most prominent peak at 1.11 eV, where its cross-section for each volume is 48 μm² per μm³ and ε is −2.9 + 1.8i for the polarisation that absorbs most. The sphere's plasmon needs ε₁ near −3.5 and a small ε₂.", "From 5.28 eV to 5.46 eV, ε₁ is negative for one polarisation and positive for another, and that is the widest of several such stretches. But to count as hyperbolic it has to be larger in size than ε₂ in both, and no such range is 0.05 eV wide. Within that stretch it comes nearest at 5.32 eV, where ε is −0.10 + 3.6i across c and 0.12 + 3.4i along c."]}, "run_times": {"this_property": ["r²SCAN+rVV10 single point with independent-particle optics (20 atoms, 108 k-points, 278 bands, k·p interpolation between the k-points): 64 s on 16 vCPUs (Intel Xeon)."]}}